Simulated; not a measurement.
{"formula": "Pt4B3", "space_group": "C2/c", "property": "plasma frequency and Fermi velocity", "method": {"name": "r²SCAN", "program": "The DFT code and BoltzTraP2 26.3.1", "known_error": "In our tests on 28 metals, its plasma frequencies missed the measured ones by 13% in the median and were mostly too high, most of all in the magnets Fe and FeSn, at 1.7 and 2.6 times the measured."}, "notes": ["BoltzTraP2 interpolated the bands from 2414 irreducible k-points. The sums over the Fermi surface are at 300 K, without spin–orbit coupling. The plasma frequency is Drude's, unscreened. All electrons are taken to have one mean free path λ, which isn't calculated. Correlations that make electrons heavier are left out."], "values": {"plasma_frequency_eV": 4.63, "rms_fermi_velocity_1e5_m_per_s": 6.49, "resistivity_times_mean_free_path_1e-16_ohm_m2": 15.9, "lowest_plasma_frequency_eV": 3.25, "highest_plasma_frequency_eV": 5.28, "resistivity_times_mean_free_path_along_best_axis_1e-16_ohm_m2": 13.0, "resistivity_times_mean_free_path_along_worst_axis_1e-16_ohm_m2": 27.8}, "structure": {"cell": {"a": 9.61, "b": 5.443, "c": 6.741, "beta": 90.7}, "sites": [["Pt", "8f", 0.0223, 0.2488, 0.0342], ["Pt", "8f", 0.221, 0.3937, 0.711], ["B", "4e", 0, 0.5571, 0.25], ["B", "8f", 0.1622, 0.048, 0.5517]], "relaxed_in": "r²SCAN", "starting_structure": "a calculated one from the Open Quantum Materials Database"}, "ground_state": {"method": "r²SCAN", "program": "dft", "energy_above_hull_meV_per_atom": 63, "magnetic_order": "none"}, "notes_on_the_results": {"notes": ["The plasma frequency is 5.28 eV at 10° from [10−1], 5.09 at 10° from [101] and 3.25 along b, with a root mean square of 4.63. On their own k-mesh, these sums have 0.25 states per eV and atom at the Fermi level.", "The resistivity times λ is 13.0 × 10⁻¹⁶ Ω m² along [101], 13.1 at 21° from [10−1] and 27.8 along b, with a harmonic mean of 15.9."]}, "run_times": {"this_property": ["r²SCAN single point with band energies, 8 runs (14 atoms, 245 k-points): from 13 s (bands at 134 k-points) to 40 s (bands at 1,207 k-points) on 16 vCPUs (AMD EPYC), summing to 3.3 min.", "BoltzTraP2, band interpolation and Boltzmann transport, 4 runs (14 atoms, 5 bands): from 5 s (134 irreducible k-points) to 29 s (2,414 irreducible k-points) on 4 vCPUs, summing to 49 s.", "Together these used 56 vCPU-minutes."]}}